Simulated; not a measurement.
{"formula": "LiSiBO4", "space_group": "I-4", "property": "second-order optical susceptibility", "method": {"name": "r²SCAN perturbation theory to third order, for the electrons at low frequency with the ions held", "program": "The DFT code, with our own scripts for the figures over directions", "known_error": "In our tests on 17 crystals with gaps over 1.5 eV in r²SCAN, a main entry was typically 15% from the one measured with infrared light and at worst 3 times it, in NaNO₂, and small entries were far rougher."}, "notes": ["The response has local fields but no excitons, and keeps r²SCAN's own gap, which is about 7.4 eV on its k-mesh, though a mesh can miss the band edges.", "d is half of χ⁽²⁾, in Voigt's notation with x, y and z along a, b and c. Symmetry, and Kleinman's at low frequency, gives the entries that aren't listed, and all change sign in the inverted crystal.", "A powder's d is Kurtz and Perry's root mean square over orientations, which ignores phase matching. The largest d is a size, without its sign.", "Miller's ratio is the powder's d over the cube of the mean linear susceptibility.", "The remaining notes are on the crystal's structure and ground state.", "The gap in r²SCAN is typically 20 to 30% too narrow, by our tests."], "values": {"powder_d_pm_per_V": 0.38, "largest_d_with_pump_and_harmonic_polarised_alike_pm_per_V": 0.52, "light_polarised_for_that_d": "at θ = 55° from z and φ = −41° from x", "d_pm_per_V": {"d14": -0.44, "d31": 0.07}, "refractive_indices_for_light_polarised": {"across c": 1.612, "along c": 1.622}, "miller_ratio_pm_per_V": 0.091}, "structure": {"cell": {"a": 4.391, "c": 6.829}, "sites": [["Li", "2a", 0, 0, 0], ["Si", "2b", 0, 0, 0.5], ["B", "2c", 0, 0.5, 0.25], ["O", "8g", 0.1552, 0.2719, 0.3719]], "relaxed_in": "r²SCAN", "starting_structure": "a calculated one from the Materials Project"}, "ground_state": {"method": "r²SCAN", "program": "dft", "energy_above_hull_meV_per_atom": 0, "magnetic_order": "none"}, "run_times": {"this_property": ["r²SCAN DFPT Raman tensors and χ⁽²⁾ with their ground state (7 atoms, 4×4×4 k-mesh, further k-points of its own for the field's response): 7 s on 16 vCPUs (Intel Xeon)."]}}